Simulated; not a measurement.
{"subject": "A step of wet etching: the Ge–Ge bond of GeH₂(GeH₃)–GeH₃, attacked in water by HF₂⁻, with 4 further water molecules", "context": "The cluster is a free molecule that stands for one site of germanium, with no lattice to hold it. The etchant is met in buffered and dilute HF. Clusters and etchants are crossed systematically, so this needn't be a workable etch, and one step's rate isn't a film's etch rate.", "cluster_smiles": "[GeH3][GeH2:1][GeH3:2]", "etchant_smiles": "[F-:3].F", "numbered_atoms": "1 is the centre, 2 leaves it, and 3 or an atom like it attacks. Protons on N, O, S and halogens are free to move, so the names are of the starting forms.", "total_charge": -1, "method": {"search": "A learned potential (OrbMol-v2), with a correction for the solvent that we fitted to DFT, searched at random for the complexes, intermediates and saddles, with protons passing directly or by way of the other molecules. It kept only paths on which the named etchant breaks the named bond, though a water may bind the centre too, and which leave the cluster's other bonds whole. So an attack by another of the molecules, on another bond or on a capping group may be faster. Most of that search ran on a quicker network that we taught to copy the potential, which then refined the lowest. All structures are closed shells, so no path by way of radicals, or of the solid's own electrons and holes, was searched.", "structures_and_vibrations": "B3LYP-D4 in PySCF, in a C-PCM continuum of water with SMD's radii (but at least 2 Å for metals), then converged the lowest candidates, followed each saddle downhill to both its ends by relaxations in short steps, and gave the vibrations, by differences of its forces. Its basis is def2-SVP on H to F, and def2-TZVP on heavier atoms without the main groups' f functions, with diffuse functions on N, chalcogens and halogens. Every structure, vibration and energy here is from DFT or beyond. ", "energies": "Final energies are single points by PySCF, in the def2-TZVPD basis with density fitting, in SMD's continuum of water at 25 °C, with SMD18's radii for Br and I and at least 2 Å for each metal. Elements past Kr have def2's scalar-relativistic core potentials, and there is no other relativity, no spin–orbit coupling and no counterpoise correction. The second continuum is C-PCM, with 1.2 times the van der Waals radii (1.32 Å for H, and at least 2.4 Å for metals) and no surface tensions. The values in a vacuum are on the same structures. There most ions with two or more negative charges don't bind their last electrons, which only the basis holds in. CCSD(T) is a composite estimate of its basis limit in a vacuum, with ωB97M-V's solvation energy added: Hartree–Fock in quadruple zeta, MP2's correlation extrapolated from triple and quadruple zeta (both by PySCF), and Psi4's DLPNO-CCSD(T) less its local MP2 in triple zeta, with its normal cut-offs, but for a tight one on pairs and looser ones on triples. The bases are jun-cc-pV(n+d)Z for H, B to F and Al to Cl, cc-pwCVnZ for the d block, and aug-cc-pwCVnZ less its highest diffuse shell for the heavier p block, with core potentials from Cu on. The d block's outer cores and the heavier p block's d shells are correlated, and other cores are frozen. On 14 small reactions of ours, the local approximation was 0.014 eV (0.6% of their mean size) from canonical CCSD(T) on average, and at most 0.04 eV (3%), and bound every complex a little too weakly.", "charges_and_bond_orders": "Charges, Wiberg's bond orders (both in intrinsic atomic orbitals) and frontier levels are ωB97M-V's in SMD. Atoms are numbered by their lines in that point's own structure, and angles are in degrees.", "free_energies": "A free energy adds to each method's energy the zero-point and thermal terms of a rigid rotor and harmonic oscillator, with Grimme's free-rotor entropy for soft modes, at 1 mol/L. Each state is the lowest arrangement that was found for it, with no symmetry number or entropy of conformers, so values are for one bond. Changes of conformer and of hydrogen bonds, the moves of protons away from an intermediate's centre or within the reactants' and products' complexes, and a metal's uptake of water are all taken to be fast.", "barriers_and_rates": "The barrier is the largest rise in free energy along the path, from the separate reactants, their complex, or any intermediate that is reached before that rise's top. B3LYP-D4, with estimated thermal terms, judges which minima off the path are so reached. But where such a minimum seemed deep enough to raise the barrier, and its way in lay within about 30 kJ/mol of that top, ωB97M-V at 25 °C settles it for all methods. Every method's barrier is along the path that is lowest by ωB97M-V, which needn't be its own lowest. Rates are Eyring's, with no tunnelling or recrossing. The continuum is that of pure water at 25 °C at every temperature, which is a rough stand-in for a hot or concentrated bath, and its own entropy is counted in the energy. Bringing molecules together costs a gas's entropy here, so a barrier from the separate reactants probably grows too fast with temperature, by roughly 15 kJ/mol in 100 K, and these rates give no reliable activation energy."}, "known_errors": "These calculations missed their check against measurements, in every method. On 31 measured rates of molecules in water, ωB97M-V's barriers are 13 kJ/mol (17%) off on average, which is over a hundredfold in rate. It orders 49 of 53 clearly different pairs of molecules' rates rightly, but its differences are about as far off as the measured ones are large. Against 19 etch rates of Si, Ge and their compounds, each taken as one site's barrier, it's 27 kJ/mol (30%) off, and orders only 16 of 21 clear pairs rightly, so it doesn't predict selectivities. Its 22 activation energies are 30 kJ/mol (51%) too low on average. No molecule tested an oxidation, fluoride's attack on Si, or any bond of Si or Ge but Si–O, and nothing tested HfO₂, ZrO₂, a low-k film or any III–V compound but AlN. For bonds of Ge, ωB97M-V rightly makes SiGe slower than Si in TMAH, but with a barrier 40 kJ/mol (46%) too high. That of Ge in H₂O₂ is 57 (83%) too high, which wrongly makes it slower than Si there, though it really etches far faster. In our own tests, three new searches in place of the one, with an earlier and less thorough way of following them up, moved 102 barriers by 4 kJ/mol (6%) on average, 13 of them by over 10, and by at most 26. Converging and vibrating the structures again in a triple-zeta basis on every atom moved 21 smaller cases' barriers by 1.2 kJ/mol (1.4%) on average, and by at most 4. The forces leave out the grid's response. Adding it, on a finer grid, moved 34 structures' free energies by 0.3 kJ/mol on average (0.4% of a typical barrier), and by at most 3.", "separate_reactants": {"about": "The zero of every level is the cluster alone at 1 mol/L, and the etchant together with its waters at 1 mol/L, each in the continuum. The etchant's waters are arranged as in a further search, for forms with fewer hydrogen bonds, whose softer vibrations lower the free energy. ", "cluster": {"centre": "Ge2", "centre's_charge": 0.15, "centre's_neighbours": [{"atoms": "Ge2–Ge3", "group": "GeH₃, which leaves", "length_ang": 2.437, "bond_order": 0.99, "charge": 0.28}, {"atoms": "Ge2–Ge1", "group": "GeH₃", "length_ang": 2.437, "bond_order": 0.99, "charge": 0.28, "angle_from_the_leaving_atom": 111}, {"atoms": "Ge2–H7", "group": "H", "length_ang": 1.546, "bond_order": 0.97, "charge": -0.08, "angle_from_the_leaving_atom": 110}, {"atoms": "Ge2–H8", "group": "H", "length_ang": 1.546, "bond_order": 0.97, "charge": -0.08, "angle_from_the_leaving_atom": 110}], "highest_filled_eV": -9.348, "lowest_empty_eV": 1.337}, "etchant_with_its_waters": {"molecules": "HF₂⁻ + 4 H₂O", "highest_filled_eV": -11.241, "imaginary_modes_counted_as_real_per_cm": ["29i", "7i"]}}, "mechanism": "direct: no adduct of the new group was found to lie on the path", "lowest_path_found": [{"point": "the reactants' complex", "molecules": "Ge₃H₈ + HF₂⁻ + 4 H₂O", "free_energy_at_25_C_kJ_per_mol": {"ωB97M-V": 32.1, "PBE0-D3(BJ)": 30.4, "r²SCAN-D4": 30.7, "LC-ωPBE-D3(BJ)": 30.4, "ωB97M-V in C-PCM": 46.3}, "energy_without_thermal_terms_by_ωB97M-V_kJ_per_mol": -33.0, "centre": "Ge2", "centre's_charge": 0.14, "centre's_neighbours": [{"atoms": "Ge2–Ge3", "group": "GeH₃, which leaves", "length_ang": 2.435, "bond_order": 0.99, "charge": 0.27}, {"atoms": "Ge2–Ge1", "group": "GeH₃", "length_ang": 2.435, "bond_order": 1.0, "charge": 0.26, "angle_from_the_leaving_atom": 110}, {"atoms": "Ge2–H13", "group": "H", "length_ang": 1.546, "bond_order": 0.97, "charge": -0.07, "angle_from_the_leaving_atom": 110}, {"atoms": "Ge2–H14", "group": "H", "length_ang": 1.539, "bond_order": 0.97, "charge": -0.08, "angle_from_the_leaving_atom": 110}]}, {"point": "held point 1", "what": "No lower saddle was found for this part, in which Ge2–F5 forms and Ge2–Ge3 breaks. In its place this is the structure relaxed with Ge2–Ge3 held apart, from which DFT falls to the bonded side when it's let go.", "force_left_on_that_bond_eV_per_ang": 0.14, "free_energy_at_25_C_kJ_per_mol": {"ωB97M-V": 151.1, "PBE0-D3(BJ)": 154.0, "r²SCAN-D4": 148.2, "LC-ωPBE-D3(BJ)": 170.5, "ωB97M-V in C-PCM": 146.8}, "energy_without_thermal_terms_by_ωB97M-V_kJ_per_mol": 94.8, "centre": "Ge2", "centre's_charge": 0.71, "centre's_neighbours": [{"atoms": "Ge2–Ge3", "group": "GeH₃, which leaves", "length_ang": 3.995, "bond_order": 0.05, "charge": -0.41}, {"atoms": "Ge2–Ge1", "group": "GeH₃", "length_ang": 2.434, "bond_order": 0.97, "charge": 0.29, "angle_from_the_leaving_atom": 82}, {"atoms": "Ge2–F5", "group": "F", "length_ang": 1.841, "bond_order": 0.55, "charge": -0.59, "hydrogen_bonds_accepted": 1, "angle_from_the_leaving_atom": 171}, {"atoms": "Ge2–H13", "group": "H", "length_ang": 1.534, "bond_order": 0.94, "charge": -0.09, "angle_from_the_leaving_atom": 79}, {"atoms": "Ge2–H14", "group": "H", "length_ang": 1.534, "bond_order": 0.94, "charge": -0.09, "angle_from_the_leaving_atom": 71}], "other_imaginary_modes_counted_as_real_per_cm": ["49i"]}, {"point": "intermediate 1", "what": "an intermediate with the bond broken and a new group on the centre", "molecules": "Ge₂H₅F + GeH₃⁻ + HF + 4 H₂O", "free_energy_at_25_C_kJ_per_mol": {"ωB97M-V": 149.9, "PBE0-D3(BJ)": 147.9, "r²SCAN-D4": 142.8, "LC-ωPBE-D3(BJ)": 169.8, "ωB97M-V in C-PCM": 144.9}, "energy_without_thermal_terms_by_ωB97M-V_kJ_per_mol": 89.0, "centre": "Ge2", "centre's_charge": 0.66, "centre's_neighbours": [{"atoms": "Ge2–Ge3", "group": "GeH₃, which leaves", "length_ang": 3.555, "bond_order": 0.08, "charge": -0.31}, {"atoms": "Ge2–Ge1", "group": "GeH₃", "length_ang": 2.433, "bond_order": 0.97, "charge": 0.29, "angle_from_the_leaving_atom": 97}, {"atoms": "Ge2–F5", "group": "F", "length_ang": 1.887, "bond_order": 0.48, "charge": -0.62, "hydrogen_bonds_accepted": 1, "angle_from_the_leaving_atom": 162}, {"atoms": "Ge2–H13", "group": "H", "length_ang": 1.533, "bond_order": 0.94, "charge": -0.09, "angle_from_the_leaving_atom": 73}, {"atoms": "Ge2–H14", "group": "H", "length_ang": 1.535, "bond_order": 0.94, "charge": -0.09, "angle_from_the_leaving_atom": 74}]}, {"point": "saddle 1", "what": "Between the two ends of its descents, H18 moves from F5 to Ge3.", "unstable_mode_per_cm": "25i", "that_mode_mostly_changes": ["Ge3–H18"], "free_energy_at_25_C_kJ_per_mol": {"ωB97M-V": 150.4, "PBE0-D3(BJ)": 153.9, "r²SCAN-D4": 147.5, "LC-ωPBE-D3(BJ)": 166.3, "ωB97M-V in C-PCM": 147.6}, "energy_without_thermal_terms_by_ωB97M-V_kJ_per_mol": 89.8, "centre": "Ge2", "centre's_charge": 0.7, "centre's_neighbours": [{"atoms": "Ge2–Ge3", "group": "GeH₃, which leaves", "length_ang": 3.702, "bond_order": 0.05, "charge": -0.18}, {"atoms": "Ge2–Ge1", "group": "GeH₃", "length_ang": 2.438, "bond_order": 0.97, "charge": 0.27, "angle_from_the_leaving_atom": 78}, {"atoms": "Ge2–F4", "group": "F", "length_ang": 1.858, "bond_order": 0.52, "charge": -0.6, "hydrogen_bonds_accepted": 1, "angle_from_the_leaving_atom": 163}, {"atoms": "Ge2–H13", "group": "H", "length_ang": 1.534, "bond_order": 0.94, "charge": -0.09, "angle_from_the_leaving_atom": 66}, {"atoms": "Ge2–H14", "group": "H", "length_ang": 1.537, "bond_order": 0.95, "charge": -0.08, "angle_from_the_leaving_atom": 95}], "other_changing_bonds": [{"atoms": "Ge3–H18", "length_ang": 1.947, "bond_order": 0.44}, {"atoms": "F5–H18", "length_ang": 1.083, "bond_order": 0.46}]}, {"point": "the products' complex", "molecules": "Ge₂H₅F₂⁻ + GeH₄ + 4 H₂O", "free_energy_at_25_C_kJ_per_mol": {"ωB97M-V": 34.0, "PBE0-D3(BJ)": 56.6, "r²SCAN-D4": 41.9, "LC-ωPBE-D3(BJ)": 41.8, "ωB97M-V in C-PCM": 38.4}, "energy_without_thermal_terms_by_ωB97M-V_kJ_per_mol": -21.6, "centre": "Ge2", "centre's_charge": 0.73, "centre's_neighbours": [{"atoms": "Ge2–Ge3", "group": "GeH₄, which leaves", "length_ang": 4.181, "bond_order": 0, "charge": 0.39}, {"atoms": "Ge2–Ge1", "group": "GeH₃", "length_ang": 2.433, "bond_order": 0.97, "charge": 0.24}, {"atoms": "Ge2–F4", "group": "F", "length_ang": 1.962, "bond_order": 0.4, "charge": -0.67, "hydrogen_bonds_accepted": 1}, {"atoms": "Ge2–F5", "group": "F", "length_ang": 2.102, "bond_order": 0.29, "charge": -0.64, "hydrogen_bonds_accepted": 2}, {"atoms": "Ge2–H13", "group": "H", "length_ang": 1.535, "bond_order": 0.93, "charge": -0.1}, {"atoms": "Ge2–H14", "group": "H", "length_ang": 1.534, "bond_order": 0.94, "charge": -0.1}], "imaginary_modes_counted_as_real_per_cm": ["107i", "20i"]}], "barrier": {"at_25_C_kJ_per_mol": {"ωB97M-V": 151.1, "PBE0-D3(BJ)": 154.0, "r²SCAN-D4": 148.2, "LC-ωPBE-D3(BJ)": 170.5, "ωB97M-V in C-PCM": 147.6}, "range_over_the_methods_kJ_per_mol": 22.9, "that_range_as_percent_of_ωB97M-V's_barrier": 15, "by_ωB97M-V_it_runs": "from the separate reactants to held point 1", "its_parts_by_ωB97M-V_kJ_per_mol": {"energy_in_a_vacuum": 69.3, "the_continuum": 25.5, "zero_point_energy": 0.1, "thermal_enthalpy": -1.3, "minus_T_times_entropy": 57.4}, "the_same_rise_by_the_structures'_B3LYP-D4_kJ_per_mol": 159.2}, "rates": [{"celsius": 25, "barrier_by_ωB97M-V_kJ_per_mol": 151.1, "log10_of_the_rate_per_second_with_1_mol_per_L_of_etchant": {"ωB97M-V": -13.7, "PBE0-D3(BJ)": -14.2, "r²SCAN-D4": -13.2, "LC-ωPBE-D3(BJ)": -17.1, "ωB97M-V in C-PCM": -13.1}, "log10_of_the_dilute_rate_constant_from_the_separate_reactants_by_ωB97M-V_L_per_mol_s": -13.7}, {"celsius": 80, "barrier_by_ωB97M-V_kJ_per_mol": 162.0, "log10_of_the_rate_per_second_with_1_mol_per_L_of_etchant": {"ωB97M-V": -11.1, "PBE0-D3(BJ)": -11.6, "r²SCAN-D4": -10.7, "LC-ωPBE-D3(BJ)": -14.0, "ωB97M-V in C-PCM": -10.7}}], "net_reaction": {"about": "That bond's reaction with the neutral reagent, between separate molecules in the continuum with no explicit water, each at 1 mol/L but for water, which is pure. Against eight measured equilibria, ωB97M-V's net reactions are 28 kJ/mol (109%) too favourable for the four in which HF replaces a borate's OH, and 6 (47%) off on average for the rest. Against the NBS tables (Wagman et al., J. Phys. Chem. Ref. Data 11, Suppl. 2, 1982), ωB97M-V in SMD hydrates a lone HF 14 kJ/mol (43%) too weakly, and a water 4 kJ/mol (16%) too strongly, which by itself makes the side with HF too high.", "smiles": "F + [GeH3][GeH2][GeH3] >> [F][GeH2][GeH3] + [GeH4]", "free_energy_at_25_C_kJ_per_mol": {"ωB97M-V": -25.9, "PBE0-D3(BJ)": -11.1, "r²SCAN-D4": -23.6, "LC-ωPBE-D3(BJ)": -20.6, "CCSD(T)": -14.6, "ωB97M-V in C-PCM": -20.6}, "energy_without_thermal_terms_by_ωB97M-V_kJ_per_mol": -13.9}, "other_saddles_or_held_points": {"about": "These are the structures' own B3LYP-D4 energies, with no thermal terms, above the reactants' complex. None is on the paths above.", "list": [{"between": ["the products' complex", "an intermediate with the bond broken and a new group on the centre"], "is_a_saddle": true, "energy_kJ_per_mol": 123.1, "changing_bonds_ang": ["Ge–H 1.93", "O–H 1.18"]}, {"between": ["intermediate 1", "an intermediate with the bond broken and a new group on the centre"], "is_a_saddle": true, "energy_kJ_per_mol": 127.3, "changing_bonds_ang": ["Ge–F 2.49", "F–H 1.10", "O–H 1.25"]}, {"between": ["the reactants' complex", "the products' complex"], "is_a_saddle": true, "energy_kJ_per_mol": 136.5, "changing_bonds_ang": ["Ge–Ge 2.98", "Ge–F 1.95", "Ge–H 2.20", "F–H 0.99"]}]}, "starts_in_the_search": 9294, "doubts": ["Some of these results are doubtful; see the notes after them."], "series": ["Ge–GeH₃, with H or GeH₃ on the centre, in which what changes is the number of GeH₃ groups on the centre", "Ge(GeH₃)–GeH₃, with H or OH on the centre, in which what changes is the number of OH groups on the centre", "Ge(GeH₃)–GeH₃, with H or F on the centre, in which what changes is the number of F groups on the centre", "MH₂ with two M′H₃ groups, one of which leaves, in which what changes is the elements M and M′", "GeH₂(GeH₃)–GeH₃ with each etchant"], "structures_ang": {"the separate cluster": ["Ge 0.078 -1.775 1.013", "Ge -0.942 0.286 0.205", "Ge 0.616 1.564 -1.163", "H 1.325 -1.458 1.865", "H -0.905 -2.591 1.881", "H 0.518 -2.656 -0.175", "H -2.202 -0.053 -0.624", "H -1.400 1.145 1.406", "H -0.028 2.865 -1.689", "H 1.074 0.728 -2.376", "H 1.867 1.945 -0.344"], "the reactants' complex": ["Ge 1.865 -0.956 1.573", "Ge -0.114 -1.723 0.379", "Ge 0.525 -2.759 -1.731", "F -1.925 2.255 0.953", "F -3.004 1.515 -0.947", "O -1.190 0.613 -2.859", "O 1.304 1.133 -1.707", "O 0.690 2.501 0.590", "O -1.645 0.648 3.090", "H 1.507 0.080 2.663", "H 2.580 -2.141 2.257", "H 2.862 -0.293 0.601", "H -0.873 -2.749 1.251", "H -1.067 -0.542 0.116", "H 1.285 -4.077 -1.470", "H -0.702 -3.079 -2.609", "H 1.459 -1.825 -2.528", "H -2.512 1.850 -0.071", "H -0.311 0.783 -2.451", "H -1.834 0.911 -2.186", "H 1.113 1.594 -0.852", "H 1.692 0.282 -1.449", "H 1.097 2.096 1.371", "H -0.284 2.414 0.738", "H -0.766 0.253 2.985", "H -1.753 1.218 2.293"], "held point 1": ["Ge 1.784 -1.743 2.773", "Ge 0.102 -0.534 1.495", "Ge 3.339 0.956 -0.310", "F -0.386 -0.615 -2.935", "F -1.508 -0.966 2.277", "O 0.341 1.375 -1.870", "O -3.250 0.089 0.313", "O -1.705 2.241 -0.360", "O -2.655 -1.580 -1.796", "H 1.930 -1.103 4.165", "H 3.127 -1.683 2.027", "H 1.335 -3.208 2.923", "H -0.130 -1.004 0.054", "H 0.099 0.995 1.628", "H 3.817 1.332 1.169", "H 4.371 1.941 -1.038", "H 4.277 -0.334 -0.426", "H 1.156 1.216 -1.312", "H -0.384 1.700 -1.263", "H -2.807 -0.316 1.082", "H -3.064 -0.529 -0.436", "H -0.048 0.270 -2.444", "H -2.268 2.830 -0.885", "H -2.290 1.478 -0.109", "H -1.846 -1.237 -2.238", "H -3.338 -1.572 -2.484"], "intermediate 1": ["Ge 1.918 -1.887 2.734", "Ge 0.400 -0.493 1.440", "Ge 2.879 1.314 -0.357", "F -0.414 -0.160 -3.263", "F -1.275 -1.110 2.051", "O 0.031 1.852 -2.085", "O -3.080 -0.227 0.183", "O -1.817 2.161 -0.170", "O -2.318 -1.660 -2.049", "H 1.116 -2.845 3.638", "H 2.813 -0.989 3.606", "H 2.799 -2.705 1.773", "H 0.192 -0.795 -0.049", "H 0.227 0.983 1.824", "H 3.672 2.147 0.755", "H 4.132 0.395 -0.742", "H 2.336 0.231 0.734", "H 0.911 1.772 -1.616", "H -0.652 1.966 -1.361", "H -2.530 -0.607 0.900", "H -2.839 -0.751 -0.619", "H -0.207 0.738 -2.726", "H -1.324 2.290 0.656", "H -2.294 1.298 -0.041", "H -1.643 -1.125 -2.525", "H -3.033 -1.792 -2.690"], "saddle 1": ["Ge 1.680 -0.874 -0.330", "Ge 0.168 -0.648 -2.229", "Ge -1.344 -3.495 -0.410", "F 0.548 1.065 -2.841", "F -2.694 -1.244 1.101", "O 1.880 2.858 0.989", "O -0.201 2.755 -0.774", "O -1.678 1.318 1.045", "O 0.378 1.575 2.905", "H 0.896 -0.784 0.986", "H 2.403 -2.229 -0.414", "H 2.717 0.262 -0.403", "H -1.335 -0.498 -1.965", "H 0.487 -1.461 -3.493", "H -2.144 -4.554 -1.270", "H -0.392 -2.976 -1.582", "H -0.303 -4.478 0.260", "H -2.224 -2.069 0.580", "H 1.175 2.843 0.289", "H 2.552 2.236 0.672", "H 0.054 2.224 -1.554", "H -0.783 2.167 -0.235", "H -1.008 1.347 1.767", "H -1.991 0.391 1.013", "H 0.979 2.058 2.283", "H 0.182 2.210 3.610"], "the products' complex": ["Ge 0.250 1.392 -0.427", "Ge -0.243 -0.761 0.594", "Ge 3.845 -0.461 1.420", "F -0.219 -0.045 2.420", "F -0.368 -1.584 -1.336", "O 1.964 -1.312 -2.582", "O -2.604 1.311 2.450", "O -3.383 1.318 -0.272", "O -2.717 -0.644 -2.115", "H -0.525 1.570 -1.747", "H 1.755 1.500 -0.742", "H -0.124 2.546 0.525", "H 0.893 -1.751 0.885", "H -1.677 -1.271 0.784", "H 3.719 -0.663 -0.100", "H 5.282 -0.018 1.753", "H 2.855 0.620 1.880", "H 3.541 -1.786 2.140", "H -1.844 -1.042 -1.871", "H 2.549 -0.961 -1.894", "H -2.838 1.267 1.497", "H -1.739 0.852 2.510", "H 1.092 -1.415 -2.129", "H -3.131 0.600 -0.903", "H -2.988 2.119 -0.649", "H -3.345 -1.381 -2.090"]}, "notes_on_the_results": {"doubts": ["For saddle 1: the surface is so flat that the vibrations don't confirm it as a saddle.", "For the products' complex: a further imaginary mode of 107i cm⁻¹ remained, though it was pushed along that mode and relaxed again.", "The highest point of the climb is held point 1, and no saddle, so the barrier is only a rough one."]}, "run_times": ["search by a learned potential (OrbMol-v2) plus a model of solvation (26 atoms): 975 s on 32 vCPUs (AMD EPYC).", "convergence of saddles, with the descents to their ends, by B3LYP-D4 in C-PCM water, in PySCF, 5 runs (26 atoms): 499 to 1,360 s each on 8 vCPUs (AMD EPYC, Intel Xeon).", "relaxation of the lowest candidates by B3LYP-D4 in C-PCM water, in PySCF, 4 runs (26 atoms): 169 to 649 s each on 8 vCPUs (AMD EPYC).", "vibrations by B3LYP-D4 in C-PCM water, in PySCF, 5 runs (26 atoms): 830 to 1,444 s each on 16 vCPUs (AMD EPYC, Intel Xeon).", "def2-TZVPD single points in PySCF, in four functionals in SMD water, and in ωB97M-V also in C-PCM and a vacuum, 11 runs (2 to 26 atoms): 11 to 1,436 s each on 4 vCPUs (AMD EPYC, Intel Xeon).", "search by a learned potential (OrbMol-v2) plus a model of solvation, 2 runs (11 to 15 atoms): 83 to 422 s each on 16 vCPUs (AMD EPYC).", "relaxation of the lowest candidates by B3LYP-D4 in C-PCM water, in PySCF, 5 runs (2 to 15 atoms): 12 to 178 s each on 4 vCPUs (AMD EPYC, Intel Xeon).", "vibrations by B3LYP-D4 in C-PCM water, in PySCF, 5 runs (2 to 15 atoms): 7 to 337 s each on 4 vCPUs (AMD EPYC).", "search by a learned potential (OrbMol-v2) plus a model of solvation, 3 runs (2 to 8 atoms): 11 to 151 s each on 4 vCPUs (AMD EPYC)."]}